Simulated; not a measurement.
{"formula": "Ca3Rh3Si2", "space_group": "Pnma", "property": "Bader charges", "method": {"name": "r²SCAN, with Bader's analysis of the density", "program": "our DFT code", "known_error": "In our tests on over 100 crystals, our DFT code's and VASP's mean charges of an element differed by 0.01 e in the median, and by about 0.3 e at most, in perchlorates, where our DFT code's match a calculation with all the electrons."}, "notes": ["Sites are numbered by element in the order of the structure's list, and are given only where an element's atoms differ by 0.05 e or more.", "A Bader charge is not an oxidation state: in a salt it's usually smaller, and in an alloy it also counts how the atoms share the space.", "Our own script averages the atoms' charges, and gives any maximum of the density on a bond between two like atoms of a non-metal or metalloid to those atoms.", "Electrons between the atoms, as in an electride, count as an atom's unless the density has a maximum there."], "structure": {"cell": {"a": 7.791, "b": 14.155, "c": 5.74}, "sites": [["Ca", "4c", 0.1733, 0.25, 0.0952], ["Ca", "8d", 0.0285, 0.1087, 0.6317], ["Rh", "4c", 0.3299, 0.25, 0.5502], ["Rh", "8d", 0.1586, 0.039, 0.1123], ["Si", "8d", 0.1262, 0.5972, 0.8722]], "relaxed_in": "r²SCAN", "starting_structure": "a calculated one from the Alexandria database"}, "values": {"mean_charges_e": {"Ca": 1.35, "Rh": -1.49, "Si": 0.21}, "charges_of_unlike_sites_e": {"Rh1": -1.78, "Rh2": -1.35}, "mean_basin_volumes_Å3": {"Ca": 13.9, "Rh": 27.6, "Si": 16.9}}, "ground_state": {"method": "r²SCAN", "program": "our DFT code", "energy_above_hull_meV_per_atom": 17, "magnetic_order": "none"}, "run_times": {"this_property": ["Our DFT code, r²SCAN single point with Bader charges (32 atoms, 140 k-points): 58 s on 16 vCPUs (Intel Xeon)."]}}